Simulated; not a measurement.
{"formula": "Ba3Au4", "space_group": "Immm", "property": "electric field gradients and quadrupole couplings", "method": {"name": "r²SCAN", "program": "dft", "known_error": "These runs use's own PAW data, which differ from the ground state's."}, "notes": ["The gradients are for atoms at rest. Vzz is the tensor's principal value of largest size. A coupling is the size of eQVzz/h, for the isotope's tabulated quadrupole moment Q (Stone, IAEA, INDC(NDS)-0833, 2021). A site's number counts its element's sites in the structure's order.", "Spin–orbit coupling is left out, which can move the gradients at and beside Au. In our tests it moved some heavy elements' by next to nothing, and Bi's in Bi₂Se₃ by over half."], "caution": "Some of these results are doubtful; see the notes after them.", "values": {"sites": {"Ba1": {"Vzz_1e21_V_per_m2": 4.48, "asymmetry": 0.38, "isotope": "137Ba", "quadrupole_coupling_size_MHz": 25.6, "highest_NQR_line_MHz": 13.1}, "Ba2": {"Vzz_1e21_V_per_m2": -1.91, "asymmetry": 0.1, "isotope": "137Ba", "quadrupole_coupling_size_MHz": 10.9, "highest_NQR_line_MHz": 5.46}, "Au1": {"Vzz_1e21_V_per_m2": 22.3, "asymmetry": 0.43, "Vzz_axis": "along a", "isotope": "197Au", "quadrupole_coupling_size_MHz": 295, "highest_NQR_line_MHz": 152}, "Au2": {"Vzz_1e21_V_per_m2": 19.9, "asymmetry": 0.47, "Vzz_axis": "along a", "isotope": "197Au", "quadrupole_coupling_size_MHz": 263, "highest_NQR_line_MHz": 136}}}, "structure": {"cell": {"a": 4.447, "b": 4.718, "c": 21.268}, "sites": [["Ba", "2a", 0, 0, 0], ["Ba", "4j", 0.5, 0, 0.3181], ["Au", "4i", 0, 0, 0.4344], ["Au", "4j", 0.5, 0, 0.1482]], "relaxed_in": "r²SCAN", "starting_structure": "a guess, made by putting other elements into another crystal's structure, and relaxing or resizing it with learned potentials"}, "ground_state": {"method": "r²SCAN", "program": "dft", "energy_above_hull_meV_per_atom": 2, "magnetic_order": "none"}, "notes_on_the_results": {"notes": ["By Löwdin's projections in the DFT code, Au1's d orbitals hold 9.74 electrons, and dxy + dx²−y² − (dxz + dyz)/2 − dz² is 0.00, with z along the axis of Vzz; Au2's d orbitals hold 9.72 electrons, and dxy + dx²−y² − (dxz + dyz)/2 − dz² is 0.00, with z along the axis of Vzz. These counts move charge from anions to cations, so they compare only between sites with like neighbours, and to about 0.03 electron. A positive imbalance makes Vzz more positive, but uneven p orbitals, which aren't counted, often outweigh it.", "The gradient at Au1 and Au2 is less sure than the known error says. Those of linear gold(I) were 11 to 38% too small, and those of square-planar gold(III) up to 1.9 mm/s off, most of all where the measured one is near zero.", "At Ba1 and Ba2, a coarser mesh of k-points may change the gradient by up to a quarter, or by 0.04 × 10²¹ V/m² where it is small."]}, "run_times": {"this_property": ["r²SCAN single point with electric field gradients (7 atoms, 1,944 k-points): 3.0 min on 4 vCPUs (Intel Xeon).", "r²SCAN single point with electric field gradients on a coarser k-mesh as a check (7 atoms, 784 k-points): 67 s on 4 vCPUs (Intel Xeon).", "r²SCAN single point (7 atoms, 432 k-points): 28 s on 4 vCPUs (AMD EPYC).", "Together these used 18 vCPU-minutes."]}}